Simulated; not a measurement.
{"formula": "YScRuIr", "space_group": "F-43m", "property": "Mössbauer parameters", "of": {"nucleus": "193Ir"}, "method": {"name": "r²SCAN", "program": "dft", "known_error": "In our tests its isomer shifts missed 7 measured ones by 0.12 mm/s on average, of a range of 2.5, but none was in an alloy."}, "notes": ["The parameters are for atoms at rest. They are calculated with harder PAW data than usual. Velocities are for the γ ray of 73 keV.", "The isomer shift is against Ir metal, from the density at the nucleus by a straight line that is fitted to the measured shifts of 7 sites. So few sites make the known error itself unsure, and five of them are complex ions, which we calculated in salts of our own choice.", "The values leave out spin–orbit coupling."], "structure": {"cell": {"a": 6.605}, "sites": [["Y", "4a", 0, 0, 0], ["Sc", "4b", 0.5, 0.5, 0.5], ["Ru", "4c", 0.25, 0.25, 0.25], ["Ir", "4d", 0.75, 0.75, 0.75]], "relaxed_in": "r²SCAN", "starting_structure": "a calculated one from the Alexandria database"}, "values": {"sites": {"Ir": {"isomer_shift_mm_per_s": 1.31, "quadrupole_splitting_mm_per_s": 0}}}, "ground_state": {"method": "r²SCAN", "program": "dft", "energy_above_hull_meV_per_atom": 58, "magnetic_order": "none"}, "notes_on_the_results": {"notes": ["By Löwdin's projections, Ir's d orbitals hold 8.12 electrons. These counts move charge from anions to cations, so they compare only between sites with like neighbours, and to about 0.03 electron."]}, "run_times": {"this_property": ["r²SCAN single point with electric field gradients, 2 runs (4 atoms, 800 eV cutoff): 41 s (5,488 k-points) and 70 s (24×24×24 k-mesh) on 4 vCPUs (AMD EPYC).", "r²SCAN single point (4 atoms, 14×14×14 k-mesh): 15 s on 4 vCPUs (AMD EPYC).", "Together these used 8.4 vCPU-minutes."]}}